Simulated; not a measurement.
{"formula": "CaBe2N2", "space_group": "I4/mcm", "property": "elastic stiffness", "method": {"name": "r²SCAN, from the stresses under strains of about 1% with the atoms relaxed, at 0 K", "program": "dft", "known_error": "In our tests of r²SCAN on semiconductors and insulators without moments, the bulk modulus was typically 6% from the measured one (167 crystals), and the shear modulus 4%, mostly too high (57)."}, "notes": ["The constants are the independent ones, in Voigt's notation, with x along a and y in the plane of a and b.", "The first three moduli are a polycrystal's, as Hill's means of Reuss's and Voigt's bounds, and they give the sound speeds and the Debye temperature. The hydrostatic bulk modulus is a single crystal's, in the limit of zero pressure. The minimum conductivity is Cahill's estimate of what vibrations alone would carry in the same solid fully disordered, at high temperature, and isn't the crystal's.", "An elastically stable crystal can still have unstable vibrations.", "The remaining notes are on the crystal's structure and ground state.", "The gap in r²SCAN is typically 20 to 30% too narrow, by our tests."], "caution": "Some of these results are doubtful; see the notes after them.", "values": {"bulk_modulus_GPa": 121, "shear_modulus_GPa": 69.8, "young_modulus_GPa": 176, "poisson_ratio": 0.26, "elastically_stable": true, "elastic_constants_GPa": {"C11": 295, "C12": 231, "C13": 24.2, "C33": 134, "C44": 45.1, "C66": 192}, "density_g_per_cm3": 2.73, "hydrostatic_bulk_modulus_GPa": 99.3, "bulk_modulus_bounds_GPa": [99.3, 142], "shear_modulus_bounds_GPa": [53.6, 86.1], "universal_anisotropy_index": 3.5, "bulk_over_shear_modulus": 1.73, "young_moduli_along_x_y_z_GPa": [113, 113, 131], "linear_compressibilities_along_x_y_z_per_TPa": [1.58, 1.58, 6.91], "longitudinal_sound_speed_km_per_s": 8.85, "transverse_sound_speed_km_per_s": 5.06, "mean_sound_speed_km_per_s": 5.62, "debye_temperature_K": 765, "minimum_lattice_thermal_conductivity_W_per_m_K": 2.2}, "structure": {"cell": {"a": 5.534, "c": 6.843}, "sites": [["Ca", "4a", 0, 0, 0.25], ["Be", "8h", 0.1259, 0.6259, 0], ["N", "8h", 0.3305, 0.8305, 0]], "relaxed_in": "r²SCAN", "starting_structure": "a measured one from the Crystallography Open Database"}, "ground_state": {"method": "r²SCAN", "program": "dft", "energy_above_hull_meV_per_atom": 0, "magnetic_order": "none"}, "notes_on_the_results": {"notes": ["The crystal is so anisotropic that its polycrystal's moduli are only a rough guide."]}, "run_times": {"this_property": ["r²SCAN relaxation in a fixed cell for the elastic constants (10 atoms, 192 k-points, 5 steps): 6 s on 16 vCPUs (Intel Xeon).", "r²SCAN relaxation in a fixed cell for the elastic constants, 4 runs (10 atoms, 192 k-points): from 6 s (1 step) to 16 s (5 steps) on 4 vCPUs, summing to 38 s.", "Together these used 4.1 vCPU-minutes."]}}